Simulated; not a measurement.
{"formula": "AgGaSiS4", "space_group": "I-4", "property": "Pockels effect", "method": {"name": "r²SCAN perturbation theory for χ⁽²⁾, the Raman tensors, the Born charges and the vibrations at Γ, in a clamped cell at 0 K and at low optical frequency", "program": "The DFT code, with our own scripts for combining those by Veithen, Gonze and Ghosez's formula", "known_error": "In our tests on ten bulk crystals with gaps over 1.5 eV in r²SCAN, a main entry was typically 16% from the measured one and 0.6 to 1.3 times it, but three or four times off against films of AlN and GaN, and other entries were rougher."}, "notes": ["r is in Voigt's notation, with x, y and z along a, b and c. Symmetry gives the entries that aren't listed, and all change sign in the inverted crystal.", "Each largest value is over all polarisations of the light and directions of the field. The field's sense, which isn't given, is the one that makes r positive, and its parts' signs follow that.", "A field E changes the refractive index n by −n³rE/2.", "The remaining notes are on the crystal's structure and ground state.", "r²SCAN puts Cu's and Ag's filled d levels too high, so such a compound's gap is typically 0.6 to 1.1 eV too narrow, and can close."], "structure": {"cell": {"a": 5.735, "c": 9.425}, "sites": [["Ag", "2a", 0, 0, 0], ["Ga", "2b", 0, 0, 0.5], ["Si", "2c", 0, 0.5, 0.25], ["S", "8g", 0.2093, 0.253, 0.3617]], "relaxed_in": "r²SCAN", "starting_structure": "a calculated one from the Alexandria database"}, "values": {"largest_r_pm_per_V": 4.13, "largest_n3r_pm_per_V": 52.5, "largest_n3r_over_the_permittivity_along_the_field_pm_per_V": 6.44, "of_the_largest_r": {"light_polarised": "at θ = 51° from z and φ = −30° from x", "field": "at θ = 62° from z and φ = −38° from x", "electrons_part_pm_per_V": 2.76, "ions_part_pm_per_V": 1.37, "clamped_permittivity_along_the_field": 8.16, "vibrations_that_give_most": [{"frequency_cm-1": 63, "part_pm_per_V": 0.64, "kinetic_energy": "49% on Ag and 38% on S"}, {"frequency_cm-1": 146, "part_pm_per_V": 0.43, "kinetic_energy": "47% on S, 35% on Ga and 10% on Ag"}, {"frequency_cm-1": 197, "part_pm_per_V": 0.24, "kinetic_energy": "67% on S and 26% on Ga"}]}, "r_pm_per_V": {"r41": 3.47, "r63": 2.77, "r13": -1.55, "r51": -1.39}, "electrons_parts_pm_per_V": {"r41": 1.79, "r63": 1.76, "r13": -1.9, "r51": -1.93}, "ions_parts_pm_per_V": {"r41": 1.68, "r63": 1.0, "r13": 0.35, "r51": 0.54}, "refractive_indices_for_light_polarised": {"across c": 2.341, "along c": 2.324}}, "ground_state": {"method": "r²SCAN", "program": "dft", "energy_above_hull_meV_per_atom": 0, "magnetic_order": "none"}, "notes_on_the_results": {"notes": ["The electrons' response keeps r²SCAN's own gap, which is about 2.9 eV on its k-mesh, though a mesh can miss the band edges. The cell is clamped, as above its acoustic resonances, so the part that a piezoelectric strain adds is left out.", "The product n³r is largest for about the same light and field as r.", "The ratio of n³r to the clamped permittivity along the field is largest for about the same light and field as r."]}, "run_times": {"this_property": ["r²SCAN DFPT Raman tensors and χ⁽²⁾ with their ground state (7 atoms, 3×3×3 k-mesh, 6×6×6 k-mesh for the density and further k-points of its own for the field's response): 41 s on 16 vCPUs (AMD EPYC).", "r²SCAN DFPT Γ-point phonons, permittivity and Born charges with their ground state (7 atoms, 4×4×4 k-mesh, further k-points of its own for the field's response): 15 s on 16 vCPUs (AMD EPYC).", "Together these used 15 vCPU-minutes."]}}